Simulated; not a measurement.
{"formula": "Sr2Cu2US5", "space_group": "C2/m", "property": "magnetic ground state among collinear orders", "method": {"name": "r²SCAN", "program": "dft", "known_error": "On compounds of Ce, Yb and the actinides in our tests, it told rightly whether a magnet has a net moment or is an antiferromagnet in 29 of 41, and gave moments to 30 of 43 that have no magnetic order."}, "notes": ["The moments are spins alone, and a site's is that within a sphere whose radius is about 0.4 of its atom's shortest bond.", "A label such as S2 counts that element's sites, in the structure's order.", "The values with spin–orbit coupling rest on a further run, with no atom moved and the spins started along c. All the others leave it out.", "A partly filled 5f shell has several states in r²SCAN, and a calculation can end in one that is up to 0.1 eV per atom above the lowest, with another gap and another ranking of the magnetic orders.", "The moments on uranium are the spins alone, without the orbital moment, which opposes the spin and is usually as large or larger. The real moments on uranium, and their order, may be quite different, or they may vanish.", "r²SCAN puts the filled 5f levels of uranium too high and the empty ones too low, so the real gap may be much wider than r²SCAN's.", "The ground state's two gaps alone don't show whether spin–orbit coupling has inverted the bands.", "With spin–orbit coupling a gap in r²SCAN is usually too narrow, unless the bands are inverted, so it needn't be nearer the real one than the gap without."], "caution": "Some of these results are doubtful; see the notes after them.", "structure": {"cell": {"a": 13.061, "b": 3.981, "c": 9.323, "beta": 116.04}, "sites": [["Sr", "4i", 0.1712, 0, 0.6996], ["Cu", "4i", 0.4408, 0, 0.6991], ["U", "2a", 0, 0, 0], ["S", "2d", 0, 0.5, 0.5], ["S", "4i", 0.1551, 0, 0.3065], ["S", "4i", 0.3842, 0, 0.0729]], "relaxed_in": "r²SCAN", "starting_structure": "a calculated one from the Materials Project"}, "values": {"magnetic_order": "ferromagnetic", "kind_of_order_is_decided_in_this_method": false, "net_moment_μB_per_formula_unit": 2.0, "magnetisation_T": 0.11, "site_moments_μB": {"U": 1.93, "S2": -0.04}, "with_spin_orbit": {"sizes_of_spin_moments_μB": {"U": 1.8}, "net_spin_moment_μB_per_formula_unit": 1.9}, "without_it_on_the_same_k_points": {"sizes_of_spin_moments_μB": {"U": 1.93}, "net_spin_moment_μB_per_formula_unit": 2.0}}, "ground_state": {"method": "r²SCAN", "program": "dft", "energy_above_hull_meV_per_atom": 0}, "notes_on_the_results": {"notes": ["By their coarse meshes of k-points, the list's energies can be several meV off.", "The magnetic order is undecided, since the lowest states are too close to rank with confidence. One of them has opposed spins and no net moment, and the values are for another.", "This is the lowest state found from ten collinear starts. The list's distances and energies, per U, are from rougher runs with fewer k-points, on the structure relaxed from parallel spins. The differences below zero are too small for those runs to tell, and weren't followed up. In the rougher runs, an opposed order at −0.3 meV per U has a gap in r²SCAN that is 0.24 eV narrower than parallel spins'. The list leaves out further states, from +0.2 up."]}}